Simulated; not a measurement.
{"formula": "PbSe", "space_group": "Fm-3m", "property": "Seebeck coefficient against doping and temperature", "of": {"carriers": "holes"}, "method": {"name": "Boltzmann equation at a constant relaxation time, on r²SCAN's bands with spin–orbit coupling and without rVV10", "program": "The DFT code and BoltzTraP2 26.3.1", "known_error": "In our tests on six undoped semimetals at 300 K, it had the wrong sign in four, and missed the measured coefficients by 9 to 177 μV/K. In later tests with the DFT code on ScAs and WSi₂, whose bands overlap by over 1 eV, it had the right signs, and missed their small coefficients by up to 7 μV/K. In our tests on 18 doped crystals with gaps under 1 eV in r²SCAN, it missed 76 measured coefficients by 24 μV/K in the median, and nine in ten by under 100. The valence and conduction bands come so close near the Fermi level that the interpolation may not follow them, which our checks wouldn't show. That can put the mean conductivities about 10% off, the first set's mean coefficients about 10% or 10 μV/K, whichever is more, and the other values perhaps further."}, "notes": ["The undoped values hang on the gap, and the coefficient above all on the assumption that electrons and holes have the same relaxation time.", "Each mass is that of one parabolic band with as many holes and the same conductivity or Seebeck coefficient. Those are of the holes alone, and count the undoped crystal's own among them.", "While one sign of carrier conducts, the coefficient depends on how the relaxation time changes with energy, and not on its length. The second set of values has scattering in proportion to the density of states, which in doped crystals missed measurements by more, nearly always falling short, and sometimes had the wrong sign.", "Doping only moves the Fermi level in the static crystal's bands, which is crude at 10²¹ per cm³. Phonon drag and polarons are left out, and whether the crystal can be so doped or so heated isn't calculated.", "The remaining notes are on the crystal's structure and ground state.", "Without spin–orbit coupling, the gap in r²SCAN+rVV10 of a compound of Pb, Bi or Po can be far wider than the real one, as it is in PbTe and Bi₂Te₃.", "With spin–orbit coupling a gap in r²SCAN+rVV10 is usually too narrow, so it needn't be nearer the real one than the gap without."], "caution": "Some of these results are doubtful; see the notes after them.", "structure": {"cell": {"a": 6.14}, "sites": [["Pb", "4a", 0, 0, 0], ["Se", "4b", 0.5, 0.5, 0.5]], "relaxed_in": "r²SCAN+rVV10", "starting_structure": "a calculated one from the Materials Project"}, "values": {"net_doping_per_cm3": [1e+18, 1e+19, 1e+20, 1e+21], "seebeck_coefficient_microvolt_per_K": {"300 K": [168, 114, 61, 59], "600 K": [28, 174, 139, 97], "900 K": [10, 97, 207, 128]}, "seebeck_coefficient_with_scattering_by_density_of_states_microvolt_per_K": {"300 K": [70, 14, -2, 18], "600 K": [-6, 29, 3, 14], "900 K": [-18, -5, 12, 12]}, "conductivity_over_relaxation_time_1e18_per_ohm_m_s": {"300 K": [0.49, 2.7, 15, 100], "600 K": [1.4, 2.4, 14, 98], "900 K": [3.6, 3.8, 13, 92]}, "undoped_seebeck_coefficient_microvolt_per_K": {"300 K": -6, "600 K": -7, "900 K": -1}, "undoped_seebeck_coefficient_with_scattering_by_density_of_states_microvolt_per_K": {"300 K": -11, "600 K": -14, "900 K": -19}, "undoped_conductivity_over_relaxation_time_1e18_per_ohm_m_s": {"300 K": 0.3, "600 K": 1.4, "900 K": 3.7}, "undoped_carriers_of_each_sign_per_cm3": {"300 K": 3.4e+17, "600 K": 2.9e+18, "900 K": 1.1e+19}, "fermi_level_below_the_valence_band_top_eV": {"300 K": [0.01, 0.09, 0.25, 0.48], "600 K": [-0.02, 0.05, 0.22, 0.46], "900 K": [-0.04, 0.0, 0.16, 0.44]}, "conductivity_mass_in_electron_masses": {"300 K": [0.07, 0.11, 0.19, 0.27], "600 K": [0.12, 0.14, 0.21, 0.29], "900 K": [0.18, 0.19, 0.23, 0.31]}, "seebeck_mass_in_electron_masses": {"300 K": [0.13, 0.2, 0.45, 2.0], "600 K": [0.25, 0.29, 0.59, 1.7], "900 K": [0.51, 0.53, 0.8, 1.6]}, "highest_power_factor_over_relaxation_time_1e10_W_per_m_K2_s": {"300 K": 37, "600 K": 91, "900 K": 150}, "doping_at_that_power_factor_per_cm3": {"300 K": 9e+20, "600 K": 1e+21, "900 K": 1e+21}, "seebeck_coefficient_at_that_power_factor_microvolt_per_K": {"300 K": 63, "600 K": 98, "900 K": 128}, "with_a_coefficient_of_at_least_100_microvolt_per_K": {"highest_power_factor_over_relaxation_time_1e10_W_per_m_K2_s": {"300 K": 3.7, "600 K": 91}, "doping_at_that_power_factor_per_cm3": {"300 K": 2e+19, "600 K": 9e+20}, "seebeck_coefficient_at_that_power_factor_microvolt_per_K": {"300 K": 101, "600 K": 102}}, "gap_of_these_bands_eV": 0.05}, "ground_state": {"method": "r²SCAN+rVV10", "program": "dft", "energy_above_hull_meV_per_atom": 0, "magnetic_order": "none"}, "notes_on_the_results": {"notes": ["The undoped crystal's own electrons and holes change the coefficient by 10 μV/K or more up to 10¹⁸ per cm³ at 300 K, up to 10¹⁹ at 600 K and up to 10²⁰ at 900 K, and the second set's often at heavier doping and lower temperature too. Those values hang on the gap, and on giving electrons and holes the same relaxation time. r²SCAN usually makes a gap too narrow. HSE06 gives these bands a gap of 0.14 eV.", "The bands have a gap of 0.05 eV, against a gap of 0.60 eV without spin–orbit coupling. A narrow gap or an overlap can change much with the method, and these results with it.", "Within 0.3 eV of their top, the valence bands have maxima at L (4 valleys). Valleys with a barrier of under 15 meV between them count as one. Where two bands cross, the interpolation can make the crossing look like a valley.", "The sums count the calculated bands' states within 1.2 eV of the band edges, with BoltzTraP2's limit on the Fermi function's argument (fd._FD_XMAX) set to 60. For the second set, our script finds the mean squared velocity at each energy in bins of 0.005 meV, on up to eight randomly shifted k-meshes.", "BoltzTraP2 interpolated the bands from 139 k-points that symmetry leaves distinct, and misses further points near the edges by about 1 meV. As a check, the sums were repeated with those further points in the interpolation, and on a coarser mesh of the interpolated bands, each time with other random shifts. That changes the given tables of Seebeck coefficients and conductivities by 2% or less, with a coefficient's size taken as at least 86 μV/K and at most 500.", "The highest power factor is sought among the dopings of 10¹⁷ to 10²¹ per cm³ that give the coefficient the carriers' own sign, and leave the Fermi level within 0.5 eV of the gap. At 900 K it is still rising at one of those limits. At 300 and 600 K its coefficient is under 100 μV/K in size, so the carriers' own conduction of heat would leave a poor thermoelectric.", "The remaining notes are on the crystal's structure and ground state.", "The crystal's relaxation began in space group Pnma with 8 atoms in the primitive cell, and ended within 0.03 Å of the higher symmetry of space group Fm-3m.", "An estimate puts this formula's other structure higher. It rests on a stored DFT result in the DFT code's r²SCAN+rVV10."]}, "run_times": {"this_property": ["r²SCAN single point, 2 runs (2 atoms): 3 s (6×6×6 k-mesh) and 4 s (9×9×9 k-mesh) on 4 vCPUs (AMD EPYC).", "r²SCAN single point with band energies, 2 runs (2 atoms, 7×7×7 k-mesh): 3 s (bands at 73 k-points) and 3 s (bands at 3 k-points) on 4 vCPUs (AMD EPYC).", "r²SCAN+SOC single point with band energies, 4 runs (2 atoms, 7×7×7 k-mesh): from 4 s (bands at 24 k-points) to 9 s (bands at 35 k-points) on 4 vCPUs (AMD EPYC), summing to 26 s.", "BoltzTraP2, band interpolation and Boltzmann transport, 3 runs (2 atoms, 2 bands): from 18 s (163 irreducible k-points) to 22 s (139 irreducible k-points) on 4 vCPUs (AMD EPYC), summing to 61 s.", "BoltzTraP2, band interpolation and search for valleys (2 atoms, 2 bands, 139 irreducible k-points): 14 s on 4 vCPUs (Intel Xeon).", "Together these used 7.6 vCPU-minutes."]}}